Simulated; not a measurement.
{"formula": "La2In", "space_group": "Pnma", "property": "magnetic moments under pressure", "method": {"name": "r²SCAN, from cells of slightly less and more volume with the shape and atoms relaxed, at 0 K", "program": "dft", "known_error": "In our tests of r²SCAN on three strongly magnetic metals, the net moment's fall with pressure was within 12% of the measured one in two of them, but three times too small in YFe₂, and in 29 crystals whose d ln m/d ln V was 1 or more, another meta-GGA found no magnetic order in half, and typically differed by a factor of two in the rest."}, "caution": "Some of these results are doubtful; see the notes after them.", "values": {"log_moment_slope_with_log_volume": null, "hydrostatic_bulk_modulus_GPa": 36.9}, "structure": {"cell": {"a": 7.1, "b": 5.592, "c": 10.052}, "sites": [["La", "4c", 0.0027, 0.25, 0.2135], ["La", "4c", 0.2234, 0.25, 0.5818], ["In", "4c", 0.2384, 0.25, 0.908]], "relaxed_in": "r²SCAN", "starting_structure": "a calculated one from the Alexandria database"}, "ground_state": {"method": "r²SCAN", "program": "dft", "energy_above_hull_meV_per_atom": 4, "magnetic_order": "ferromagnetic", "kind_of_order_is_decided_in_this_method": false}, "notes_on_the_results": {"notes": ["With 2% less and more volume (steps of 0.02 in ln V), and the shape and atoms relaxed, in the same magnetic order, the pressure changes by +0.75 and −0.73 GPa, which is a bulk modulus of 36.9 GPa. Each 1% of volume changes a by 0.29%, b by 0.14% and c by 0.57%.", "The integral of the spin density's size, which is 0.36 μB per atom, changes by −11.12% when squeezed and by +5.93% when stretched. Those make no single slope, as where the spin state changes. The squeezed side alone gives a d ln m/d ln V of 5.56 and the stretched side 2.97, and neither counts as a result.", "Its elastic constants didn't settle whether the structure is mechanically stable, and these results are for it with its symmetry kept.", "The remaining notes are on the crystal's structure and ground state.", "The magnetic order is undecided, since the lowest states are too close to rank with confidence. DFT often gives a metal weak moments that the real one lacks, so this one's may not be real."]}, "run_times": {"this_property": ["r²SCAN relaxation in a fixed cell, 8 runs (12 atoms, 224 k-points, spin-polarised): from 97 s (2 steps) to 3.4 min (4 steps) on 16 vCPUs (Intel Xeon), summing to 22 min."]}}